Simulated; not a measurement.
{"formula": "ScZr2Co2", "space_group": "P4/mbm", "property": "magnetic ordering temperature, exchange couplings and magnons", "method": {"name": "r²SCAN linear response, with a classical Monte Carlo", "program": "The DFT code and UppASD 6.0.2"}, "notes": ["The spins are turned slightly, with all the electrons free to relax, and the energy is mapped on E = −Σ J e·e over pairs of unit vectors, so a positive J favours parallel spins.", "The Curie–Weiss temperature is much rougher than an ordering temperature, and can have the wrong sign where couplings compete.", "A coupling's neighbours are the number of such pairs that an atom of its first site has, on average.", "The remaining notes are on the crystal's structure and ground state.", "r²SCAN puts the magnetic metals Cr, Fe and Co too low in energy beside many of their compounds, so one that has been made can seem unstable, most of all where that element is among its competing phases.", "r²SCAN can give a metal moments that are too large, or that the real one lacks, and can choose the wrong order."], "caution": "Some of these results are doubtful; see the notes after them.", "structure": {"cell": {"a": 7.36, "c": 3.277}, "sites": [["Sc", "2a", 0, 0, 0], ["Zr", "4h", 0.1617, 0.6617, 0.5], ["Co", "4g", 0.3687, 0.8687, 0]], "relaxed_in": "r²SCAN", "starting_structure": "a calculated one from the Alexandria database"}, "values": {"neel_temperature_K": 491, "mean_field_temperature_K": 583, "curie_weiss_temperature_K": -130, "model_keeps_the_order": true, "magnon_bandwidth_meV": 481, "fastest_magnon_speed_km_per_s": 160, "slowest_magnon_speed_km_per_s": 120, "mean_spins_with_what_they_induce_μB": {"Co": 0.84}, "chief_couplings": [{"pair": "Co–Co", "distance_Å": 2.73, "neighbours": 1, "spins": "parallel", "J_meV": 18.7}, {"pair": "Co–Co", "distance_Å": 3.28, "neighbours": 2, "spins": "parallel", "J_meV": 18.3}, {"pair": "Co–Co", "distance_Å": 4.07, "neighbours": 4, "spins": "opposed", "J_meV": -9.1}, {"pair": "Co–Co", "distance_Å": 4.27, "neighbours": 2, "spins": "parallel", "J_meV": -2.8}, {"pair": "Co–Co", "distance_Å": 5.23, "neighbours": 8, "spins": "opposed", "J_meV": -4.5}, {"pair": "Co–Co", "distance_Å": 5.76, "neighbours": 2, "spins": "parallel", "J_meV": -4.5}, {"pair": "Co–Co", "distance_Å": 6.55, "neighbours": 2, "spins": "parallel", "J_meV": 9.2}]}, "ground_state": {"method": "r²SCAN", "program": "dft", "energy_above_hull_meV_per_atom": 128, "magnetic_order": "antiferromagnetic"}, "notes_on_the_results": {"notes": ["In this calculation it is a metal.", "All of one atom's couplings add up to: Co +151 meV. In such a sum each counts as positive where it favours this order. The model fades them out between 12 and 24 Å, and each sum is of the faded ones, though the chief couplings are given whole. In the model, parallel spins lie 92 meV per spin above this order, with the structure held.", "In the model this order is stable against every small turn, so no spiral, canting or other order lies lower.", "Moments this small change their size as they turn, which the model leaves out, so the temperatures may be wrong by a factor of two or more.", "The magnons are from linear spin-wave theory without anisotropy. The higher magnons would be broadened by the electrons' spin flips. The model holds these small moments at a fixed size, so its magnons may be far off.", "The response is on a k-mesh of 500 points, with a smearing of 0.1 eV.", "A metal's distant couplings converge slowly. In our test on 142 metals of up to 16 atoms, by the force theorem, a k-mesh 1.5 times as fine, with the couplings faded out by 36 Å, changed the mean-field temperature by a median 1%. It changed those stiffnesses and magnon speeds that we would give as values by a median 3%, and one in ten by over 14%, and it reversed the order's stability against small turns in 9 of the metals."]}, "run_times": {"this_property": ["r²SCAN single point (10 atoms, 80 k-points, spin-polarised, light settings): 18 s on 4 vCPUs (Intel Xeon).", "r²SCAN single point with exchange couplings (10 atoms, 500 k-points, spin-polarised): 11 min on 16 vCPUs (Intel Xeon).", "UppASD, classical Heisenberg Monte Carlo temperature scan with the model's ground state and spin waves (4 spins and 2,598 couplings per cell, supercells of some thousands of spins): 3.4 min on 4 vCPUs (AMD EPYC).", "Together these used 3.1 vCPU-hours."]}}